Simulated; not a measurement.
{"formula": "HfSe1.926O0.074", "space_group": "P-3m1", "property": "random alloy", "of": {"alloy": "Hf(Se1-xOx)2", "x": 0.037}, "method": {"name": "r²SCAN+rVV10 on a special quasirandom cell of 81 atoms, at 0 K and without the entropy of mixing; the gap is HSE06's without spin–orbit coupling, self-consistent on one k-point, plus what a dense mesh adds in the end members, and with degenerate band edges averaged", "program": "The DFT code, and icet 4.0 for the arrangement", "known_error": "In our tests on 150 semiconductors to which it gave 1 to 4 eV, HSE06 missed the measured gap by 0.3 eV on average, and was up to about 1 eV too narrow in ionic ones."}, "notes": ["In our tests two codes' mixing energies differed by up to 1.3 meV per atom, which here would be 0.05 eV in the interaction parameter.", "The cell holds only 2 O atoms, so it is a rough stand-in for a random alloy.", "The distances are means over each shared site's 3 nearest atoms in the structure that is given, and leave out any bond that the cell has formed since.", "The formation energy is relative to hcp Hf, trigonal Se and O₂ molecules."], "caution": "Some of these results are doubtful; see the notes after them.", "structure": {"cell": {"a": 3.728, "c": 6.235}, "sites": [["Hf", "1a", 0, 0, 0], [{"Se": 0.963, "O": 0.037}, "2d", "1/3", "2/3", 0.2462]], "relaxed_in": "r²SCAN+rVV10", "starting_structure": "one between the relaxed HfSe2 and HfO2, both begun in the structure of HfSe2, which is a calculated one from the Materials Project"}, "values": {"band_gap_eV": 1.25, "band_gap_with_spin_orbit_eV": 1.09, "gap_type": "indirect", "valence_top_at": "Γ", "conduction_bottom_at": "L", "least_direct_gap_at_the_points_calculated_eV": 2.34, "gaps_to_the_conduction_edge_at_other_points_eV": {"M": 1.39}, "bowing_at_this_x_eV": null, "end_members_gaps_in_this_structure_eV": {"HfSe2": 1.16, "HfO2": 6.13}, "mixing_energy_meV_per_atom": 7.5, "interaction_parameter_eV_per_shared_site": 0.314, "formation_energy_eV_per_atom": -1.612, "density_g_per_cm3": 7.34, "volume_Å3_per_atom": 25.02, "volume_above_vegards_law_percent": 1.2, "mean_lengths_of_the_given_structures_bonds_Å": {"Hf–Se": 2.67, "Hf–O": 2.1}}, "ground_state": {"method": "r²SCAN+rVV10", "program": "dft", "energy_above_hull_meV_per_atom": 19}, "notes_on_the_results": {"notes": ["The cell didn't keep the structure that is given, since its atoms moved up to 0.9 Å from their sites, so its values are those of a distorted form.", "The gap with spin–orbit coupling is HSE06's, less the 0.16 eV that the coupling takes from r²SCAN+rVV10's gap in this cell.", "The bowing has no value, since the cell left the end members' symmetry. Taken as they stand, the gaps would give 3.26 eV.", "That figure is of the gap from Γ to L, which is 1.16 eV in HfSe2 and 6.77 in HfO2.", "Among measured and predicted phases the hull is of HfSe2 (P-3m1) and HfO2 (P2_1/c), and lies 12 meV per atom below the end members in this structure, from which the mixing energy is taken.", "The structure is the supercell's average, in HfSe2's symmetry, and the atoms lie up to 0.91 Å from its sites. A learned potential took the relaxation's first steps, and DFT finished it."]}, "run_times": {"this_property": ["r²SCAN+rVV10 single point, 4 runs (3 atoms): from 4 s (196 k-points) to 7 s (216 k-points) on 4 vCPUs, summing to 21 s.", "r²SCAN+rVV10 relaxation, 2 runs (3 atoms): 11 s (288 k-points, 7 steps) and 17 s (600 k-points, 3 steps) on 4 vCPUs (Intel Xeon).", "r²SCAN+rVV10 single point with band energies, 3 runs (3 atoms, 320 k-points): from 6 s (bands at 30 k-points) to 12 s (bands at 207 k-points) on 4 vCPUs, summing to 26 s.", "r²SCAN+rVV10+SOC single point with band energies (3 atoms, 196 k-points, bands at 10 k-points): 5 s on 4 vCPUs (AMD EPYC).", "r²SCAN+rVV10+SOC single point with band energies (3 atoms, 196 k-points, with a search for the band edges over many further k-points): 3 s on 16 vCPUs (AMD EPYC).", "The learned potential PET-MAD, first guess at the structure, which DFT may not use (3 atoms): 14 s on 4 vCPUs (AMD EPYC).", "r²SCAN+rVV10 single point, 3 runs (3 atoms): from 3 s (240 k-points, spin-polarised) to 5 s (320 k-points, spin-polarised) on 4 vCPUs (AMD EPYC), summing to 11 s.", "r²SCAN+rVV10 relaxation, 4 runs (3 atoms): from 4 s (144 k-points, 4 steps) to 5 s (240 k-points, 8 steps) on 4 vCPUs (AMD EPYC), summing to 18 s.", "r²SCAN+rVV10 relaxation (81 atoms, 2×2×2 k-mesh, 6 steps): 3.1 min on 16 vCPUs (Intel Xeon).", "r²SCAN+rVV10 single point with band energies, 5 runs (3 atoms): from 2 s (240 k-points, bands at 68 k-points) to 4 s (240 k-points, bands at 194 k-points) on 4 vCPUs (AMD EPYC), summing to 14 s.", "r²SCAN+rVV10 single point with band energies (81 atoms, 1 k-point, bands at 10 k-points): 42 s on 16 vCPUs (AMD EPYC).", "The learned potential PET-MAD, relaxations of the shaken end members, with the choice of their supercell (81 atoms): 31 s on 4 vCPUs (Intel Xeon).", "HSE06 single point with band energies, 4 runs (3 atoms, bands at 7 k-points): from 6 s to 15 s (both of those: 27 k-points) on 16 vCPUs, summing to 42 s.", "icet and the learned potential PET-MAD, search for a special quasirandom structure, and its relaxation to start DFT from (81 atoms): 37 s on 4 vCPUs (Intel Xeon).", "r²SCAN+rVV10+SOC single point with band energies, 2 runs (3 atoms, 27 k-points, bands at 7 k-points): 4 to 5 s each on 4 vCPUs (AMD EPYC).", "r²SCAN+rVV10+SOC single point with band energies (81 atoms, 1 k-point, bands at 2 k-points): 2.2 min on 16 vCPUs (Intel Xeon).", "HSE06 single point with unfolded bands (81 atoms, 1 k-point, bands at 4 k-points): 49 min on 32 vCPUs (AMD EPYC).", "Together these used 28 vCPU-hours.", "Of these, the runs added for a random alloy's supercell (methods run: r²SCAN+rVV10, a learned potential, HSE06, r²SCAN+rVV10+SOC) used 28 vCPU-hours.", "A calculation may also rest on runs that weren't added for it.", "Its runs, timed or not, include those on its pure end members."]}}